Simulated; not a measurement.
{"formula": "Ti3Ta2Rh", "space_group": "Cmmm", "property": "electric field gradients and quadrupole couplings", "method": {"name": "r²SCAN", "program": "dft", "known_error": "In our tests on 74 crystals, none a known magnet or with a U, 83 quadrupole couplings lay typically 10% from the measured ones, but small ones can be far off, and in four salts with nearly degenerate d orbitals Fe's Mössbauer splittings were mostly 1.6 to 3 times too large."}, "notes": ["The gradients are for atoms at rest. Vzz is the tensor's principal value of largest size. A coupling is the size of eQVzz/h, for the isotope's tabulated quadrupole moment Q (Stone, IAEA, INDC(NDS)-0833, 2021). A site's number counts its element's sites in the structure's order.", "Spin–orbit coupling is left out, which can move the gradients at and beside Ta. In our tests it moved some heavy elements' by next to nothing, and Bi's in Bi₂Se₃ by over half.", "The gradients are those of the magnetic state, whose order, uneven filling of the orbitals or slight distortion can give a site a gradient or an asymmetry that the structure's symmetry forbids. Where it makes a site's atoms differ, the largest is given. An NQR line leaves out the hyperfine field of that order, which would split it."], "caution": "Some of these results are doubtful; see the notes after them.", "values": {"sites": {"Ti1": {"Vzz_1e21_V_per_m2": -0.56, "asymmetry": 0.19, "Vzz_axis": "along b", "isotope": "49Ti", "quadrupole_coupling_size_MHz": 3.36, "highest_NQR_line_MHz": 0.718}, "Ti2": {"Vzz_1e21_V_per_m2": 0.54, "asymmetry": 0.05, "Vzz_axis": "at 87° to its shortest bond (to Rh)", "isotope": "49Ti", "quadrupole_coupling_size_MHz": 3.24, "highest_NQR_line_MHz": 0.694}, "Ta1": {"Vzz_1e21_V_per_m2": -3.89, "asymmetry": 0.65, "isotope": "181Ta", "quadrupole_coupling_size_MHz": 298, "highest_NQR_line_MHz": 61.0}, "Ta2": {"Vzz_1e21_V_per_m2": -9.79, "asymmetry": 0.7, "isotope": "181Ta", "quadrupole_coupling_size_MHz": 750, "highest_NQR_line_MHz": 152}, "Ta3": {"Vzz_1e21_V_per_m2": 13.2, "asymmetry": 0.4, "isotope": "181Ta", "quadrupole_coupling_size_MHz": 1014, "highest_NQR_line_MHz": 214}, "Rh": {"Vzz_1e21_V_per_m2": -1.73, "asymmetry": 0.99}}}, "structure": {"cell": {"a": 4.474, "b": 13.313, "c": 6.603}, "sites": [["Ti", "4k", 0, 0, 0.2669], ["Ti", "8n", 0, 0.3297, 0.2661], ["Ta", "2b", 0.5, 0, 0], ["Ta", "2c", 0.5, 0, 0.5], ["Ta", "4i", 0, 0.1671, 0], ["Rh", "4j", 0, 0.1678, 0.5]], "relaxed_in": "r²SCAN", "starting_structure": "a calculated one from the Alexandria database"}, "ground_state": {"method": "r²SCAN", "program": "dft", "energy_above_hull_meV_per_atom": 95, "magnetic_order": "antiferromagnetic", "kind_of_order_is_decided_in_this_method": false}, "notes_on_the_results": {"notes": ["At Ti1, a coarser mesh of k-points changes the gradient by 7%.", "At Ta1, Ta2, Ta3 and Rh, a coarser mesh of k-points may change the gradient by up to a quarter, or by 0.04 × 10²¹ V/m² where it is small.", "Where the asymmetry is near 1, Vzz's sign and axis say little.", "The remaining notes are on the crystal's structure and ground state.", "The magnetic order is undecided, since the lowest states are too close to rank with confidence. DFT often gives a metal weak moments that the real one lacks, so this one's may not be real."]}, "run_times": {"this_property": ["r²SCAN single point with electric field gradients, 2 runs (24 atoms, spin-polarised): 1.8 min (288 k-points) and 3.9 min (576 k-points) on 16 vCPUs."]}}